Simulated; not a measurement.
{"formula": "C20H18N4O4", "space_group": "P-1", "property": "Bader charges", "method": {"name": "r²SCAN+rVV10, with Bader's analysis of the density", "program": "our DFT code", "known_error": "In our tests on over 100 crystals, our DFT code's and VASP's mean charges of an element differed by 0.01 e in the median, and by about 0.3 e at most, in perchlorates, where our DFT code's match a calculation with all the electrons."}, "notes": ["Sites are numbered by element in the order of the structure's list, and are given only where an element's atoms differ by 0.05 e or more.", "A Bader charge is not an oxidation state: in a salt it's usually smaller, and in an alloy it also counts how the atoms share the space.", "Our own script averages the atoms' charges, and gives any maximum of the density on a bond between two like atoms of a non-metal or metalloid to those atoms.", "The remaining notes are on the crystal's structure and ground state.", "In a crystal of molecules, the gap in r²SCAN+rVV10 was typically 35 to 45% narrower than by G₀W₀ in our tests."], "values": {"mean_charges_e": {"C": 0.42, "H": 0.08, "O": -1.2, "N": -1.27}, "charges_of_unlike_sites_e": {"C1": 0.4, "C2": 1.07, "C3": 1.68, "C4": 0.46, "C5": -0.04, "C6": 0.36, "C7": 0.37, "C8": -0.02, "C9": -0.04, "C10": 0.0, "H1": 0.07, "H2": 0.1, "H3": 0.04, "H4": 0.06, "H5": 0.14, "H6": 0.05, "H7": 0.1, "H8": 0.11, "H9": 0.03, "O1": -1.16, "O2": -1.24, "N1": -1.23, "N2": -1.31}, "mean_basin_volumes_Å3": {"C": 9.0, "H": 6.0, "O": 16.2, "N": 13.6}}, "structure": {"cell": {"a": 6.561, "b": 8.47, "c": 8.544, "alpha": 67.27, "beta": 69.98, "gamma": 86.25}, "sites": [["C", "2i", -0.0013, 0.1025, 0.237], ["C", "2i", 0.0766, 0.529, 0.5289], ["C", "2i", 0.2261, 0.9014, 0.1544], ["C", "2i", 0.2374, 0.5657, 0.694], ["C", "2i", 0.2989, 0.5676, 0.8345], ["C", "2i", 0.3222, 0.7306, 0.2164], ["C", "2i", 0.3615, 0.6669, 0.5131], ["C", "2i", 0.3941, 0.2315, 0.3929], ["C", "2i", 0.4843, 0.6694, 0.7879], ["C", "2i", 0.4534, 0.2296, 0.5347], ["H", "2i", 0.103, 0.8872, 0.6374], ["H", "2i", 0.0973, 0.8989, 0.844], ["H", "2i", 0.1246, 0.2083, 0.1596], ["H", "2i", 0.202, 0.4953, 0.9747], ["H", "2i", 0.2739, 0.6519, 0.1584], ["H", "2i", 0.2504, 0.1542, 0.4225], ["H", "2i", 0.3609, 0.1514, 0.6741], ["H", "2i", 0.4989, 0.7558, 0.1606], ["H", "2i", 0.4637, 0.3258, 0.1066], ["O", "2i", 0.0976, 0.9417, 0.2901], ["O", "2i", 0.2654, 0.9905, 0.996], ["N", "2i", 0.0619, 0.4813, 0.6996], ["N", "2i", 0.2569, 0.6403, 0.4097]], "relaxed_in": "r²SCAN+rVV10", "starting_structure": "a measured one from the Crystallography Open Database"}, "ground_state": {"method": "r²SCAN+rVV10", "program": "our DFT code", "energy_above_hull_meV_per_atom": 208, "magnetic_order": "none"}, "notes_on_the_results": {"notes": ["The remaining notes are on the crystal's structure and ground state.", "Its volume ends 6% smaller than in the measured structure from which it began. The calculation leaves out thermal and zero-point expansion."]}, "run_times": {"this_property": ["Our DFT code, r²SCAN+rVV10 single point with Bader charges (46 atoms, 120 k-points): 32 s on 16 vCPUs (AMD EPYC)."]}}